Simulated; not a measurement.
{"formula": "Mg4In2Bi", "space_group": "Cmcm", "property": "plasma frequency and Fermi velocity", "method": {"name": "r²SCAN", "program": "The DFT code and BoltzTraP2 26.3.1", "known_error": "In our tests on 28 metals, its plasma frequencies missed the measured ones by 13% in the median and were mostly too high, most of all in the magnets Fe and FeSn, at 1.7 and 2.6 times the measured."}, "notes": ["BoltzTraP2 interpolated the bands from 795 irreducible k-points. The sums over the Fermi surface are at 300 K, without spin–orbit coupling. The plasma frequency is Drude's, unscreened. All electrons are taken to have one mean free path λ, which isn't calculated. Correlations that make electrons heavier are left out."], "values": {"plasma_frequency_eV": 4.89, "rms_fermi_velocity_1e5_m_per_s": 8.0, "resistivity_times_mean_free_path_1e-16_ohm_m2": 18.5, "lowest_plasma_frequency_eV": 3.33, "highest_plasma_frequency_eV": 6.38, "resistivity_times_mean_free_path_along_best_axis_1e-16_ohm_m2": 12.5, "resistivity_times_mean_free_path_along_worst_axis_1e-16_ohm_m2": 28.1}, "structure": {"cell": {"a": 3.443, "b": 13.707, "c": 14.947}, "sites": [["Mg", "4a", 0, 0, 0], ["Mg", "4c", 0, 0.3361, 0.25], ["Mg", "8f", 0, 0.3289, 0.6442], ["In", "8f", 0, 0.3276, 0.0537], ["Bi", "4c", 0, 0.0269, 0.25]], "relaxed_in": "r²SCAN", "starting_structure": "a calculated one from the Alexandria database"}, "ground_state": {"method": "r²SCAN", "program": "dft", "energy_above_hull_meV_per_atom": 127, "magnetic_order": "none"}, "notes_on_the_results": {"notes": ["The plasma frequency is 6.38 eV along a, 4.44 along c and 3.33 along b, with a root mean square of 4.89. On their own k-mesh, these sums have 0.36 states per eV and atom at the Fermi level.", "The resistivity times λ is 12.5 × 10⁻¹⁶ Ω m² along a, 21.5 along c and 28.1 along b, with a harmonic mean of 18.5."]}, "run_times": {"this_property": ["r²SCAN single point with band energies, 7 runs (14 atoms, 160 k-points): from 12 s (bands at 68 k-points) to 31 s (bands at 320 k-points) on 16 vCPUs, summing to 2.6 min.", "BoltzTraP2, band interpolation and Boltzmann transport, 4 runs (14 atoms, 8 bands): from 8 s (68 irreducible k-points) to 10 s (795 irreducible k-points) on 4 vCPUs (AMD EPYC), summing to 35 s.", "Together these used 45 vCPU-minutes."]}}